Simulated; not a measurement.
{"formula": "KPrF4", "space_group": "Pnma", "property": "surface energy and band edges", "of": {"face": "(1 0 1)", "termination": "F, with half a plane of F at 0.25 Å, K at 0.51 Å, half a plane of F at 0.93 Å and Pr at 1.73 Å beneath it as cut"}, "method": {"name": "r²SCAN on a slab, with HSE06 for the band edges that are marked so", "program": "our DFT code", "known_error": "In our tests on ten faces, ionisation energies were on average 0.4 eV off in HSE06 and 0.8 in r²SCAN, and up to 1.1 and 1.7 too low (MgO), and seven faces' affinities 0.3 and 0.4 eV off on average, and up to 0.9 and 1.2; the surface energy is untested."}, "notes": ["The band edges are the crystal's own, and leave out the face's states in the gap.", "The cut isn't flat, but goes round some atoms.", "The cut breaks 18.9 K–F (2.60 to 3.33 Å) and 6.3 Pr–F (2.43 Å) bonds per nm², for the two new faces together.", "The band edges leave out the 4f levels of Pr, which may really lie in the gap and set the ionisation energy or the affinity.", "The slab is bare and stoichiometric. A learned potential (PET-OMat) chose its cut and starting positions, from which r²SCAN relaxed it, with its middle held. A reconstruction may have been missed.", "The remaining notes are on the crystal's structure and ground state.", "Pr is calculated as trivalent, with its 4f electrons held in the core, so their moment and levels are left out. Its PAW file is pslibrary's, regenerated with an added f projector that was set by agreement with VASP.", "Pr's filled 4f level can really lie above the anions' bands, and narrow the gap greatly.", "The gap in r²SCAN is usually too narrow, unless a real 4f level lies inside it."], "caution": "Some of these results are doubtful; see the notes after them.", "values": {"surface_energy_J_per_m2": 0.58, "ionisation_energy_eV": 8.28, "electron_affinity_eV": 0.18, "ionisation_energy_hse06_eV": 9.37, "electron_affinity_hse06_eV": -0.06, "gap_at_face_eV": 6.72, "filled_surface_states_above_valence_top_eV": 0.28, "empty_surface_states_below_conduction_bottom_eV": 1.1, "tensile_surface_stress_averaged_over_directions_N_per_m": 0.8, "outer_atoms_move_out_from_slab_middle_A": {"F": -0.23}}, "structure": {"cell": {"a": 6.257, "b": 3.78, "c": 15.594}, "sites": [["K", "4c", 0.2213, 0.25, 0.203], ["Pr", "4c", 0.2517, 0.25, 0.9386], ["F", "4c", 0.0053, 0.25, 0.0593], ["F", "4c", 0.0886, 0.25, 0.8045], ["F", "4c", 0.1014, 0.25, 0.3646], ["F", "4c", 0.1373, 0.25, 0.5365]], "relaxed_in": "r²SCAN", "starting_structure": "a measured one from the Crystallography Open Database", "slab": {"atoms": 72, "thickness_A": 17.4, "surface_cell": {"a": 3.78, "b": 16.8, "gamma": 90.0}}}, "ground_state": {"method": "r²SCAN", "program": "our DFT code", "energy_above_hull_meV_per_atom": 0, "magnetic_order_without_4f_moments": "none"}, "notes_on_the_results": {"notes": ["The lowest of the face's empty states lies only 1.27 eV under the vacuum level, and so may reach well outside the face.", "The gap is wider than any in our tests, so the band edges may be off by more than in those.", "The remaining notes are on the crystal's structure and ground state.", "Learned potentials relaxed some other structures of this formula and put them higher, and DFT didn't calculate them, so one may still be lower."]}, "run_times": {"this_property": ["The learned potential PET-OMat, first guess at the structure, which DFT may not use (24 atoms): 7 s on 4 vCPUs (AMD EPYC).", "The learned potential PET-OMat, screening and relaxations of candidate slabs, 4 runs: from 90 s (at most 128 atoms, 1 face) to 8.4 min (at most 128 atoms, 15 faces) on 16 vCPUs (AMD EPYC), summing to 16 min.", "Our DFT code, r²SCAN relaxation in a fixed cell, 8 runs (cell with vacuum): from 9 s (24 atoms, 15 k-points, 5 steps) to 1.8 min (144 atoms, 5 k-points, 5 steps) on 16 vCPUs (Intel Xeon), summing to 6.1 min.", "Our DFT code, r²SCAN single point, 7 runs: from 29 s (24 atoms, 48 k-points) to 79 s (48 atoms, 4 k-points, cell with vacuum) on 4 vCPUs (Intel Xeon), summing to 5.5 min.", "Our DFT code, r²SCAN single point, 9 runs: from 12 s (48 atoms, 24 k-points) to 91 s (144 atoms, 6 k-points, cell with vacuum) on 16 vCPUs (Intel Xeon), summing to 6.5 min.", "Our DFT code, r²SCAN single point with band energies, 4 runs (cell with vacuum): from 61 s (48 atoms, 24 k-points, bands at 26 k-points) to 4.6 min (144 atoms, 6 k-points, bands at 15 k-points) on 16 vCPUs (Intel Xeon), summing to 9.4 min.", "Our DFT code, r²SCAN single point with band energies, 2 runs (24 atoms, bands at 1 k-point): 17 s (18 k-points) and 21 s (24 k-points) on 4 vCPUs (Intel Xeon).", "Our DFT code, HSE06 single point with band energies (24 atoms, 18 k-points, bands at 2 k-points): 2.0 min on 16 vCPUs (Intel Xeon).", "Our DFT code, HSE06 single point, 3 runs (cell with vacuum): from 2.2 min (24 atoms, 8 k-points) to 21 min (48 atoms, 4 k-points) on 16 vCPUs (Intel Xeon), summing to 32 min.", "Our DFT code, HSE06 single point (96 atoms, 4 k-points, cell with vacuum): 2.4 h on 32 vCPUs (Intel Xeon).", "Together these used 96 vCPU-hours.", "These runs were for 4 cuts of its faces together."]}}